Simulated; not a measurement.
{"formula": "Tl2HgZnCl6", "space_group": "C2/m", "property": "electric field gradients and quadrupole couplings", "method": {"name": "r²SCAN+rVV10", "program": "dft", "known_error": "These runs use's own PAW data, which differ from the ground state's."}, "notes": ["The gradients are for atoms at rest. Vzz is the tensor's principal value of largest size. A coupling is the size of eQVzz/h, for the isotope's tabulated quadrupole moment Q (Stone, IAEA, INDC(NDS)-0833, 2021). A site's number counts its element's sites in the structure's order.", "Spin–orbit coupling is left out, which can move the gradients at and beside Tl and Hg. In our tests it moved some heavy elements' by next to nothing, and Bi's in Bi₂Se₃ by over half.", "We haven't compared a gradient at Tl and Hg with measurement, so the known error doesn't cover it.", "The remaining notes are on the crystal's structure and ground state.", "Without spin–orbit coupling, the gap in r²SCAN+rVV10 of a halide of Tl or Pb is typically about 10% too narrow."], "values": {"sites": {"Tl": {"Vzz_1e21_V_per_m2": -2.68, "asymmetry": 0.08}, "Hg": {"Vzz_1e21_V_per_m2": -33.7, "asymmetry": 0.22, "Vzz_axis": "towards a neighbouring Cl", "isotope": "201Hg", "quadrupole_coupling_size_MHz": 315, "highest_NQR_line_MHz": 159}, "Zn": {"Vzz_1e21_V_per_m2": 7.26, "asymmetry": 0.05, "isotope": "67Zn", "quadrupole_coupling_size_MHz": 21.4, "highest_NQR_line_MHz": 6.43}, "Cl1": {"Vzz_1e21_V_per_m2": 18.7, "asymmetry": 0.09, "isotope": "35Cl", "quadrupole_coupling_size_MHz": 37.0, "highest_NQR_line_MHz": 18.5}, "Cl2": {"Vzz_1e21_V_per_m2": 10.7, "asymmetry": 0.1, "isotope": "35Cl", "quadrupole_coupling_size_MHz": 21.2, "highest_NQR_line_MHz": 10.6}}}, "structure": {"cell": {"a": 11.874, "b": 7.058, "c": 7.526, "beta": 125.02}, "sites": [["Tl", "4i", 0.2396, 0, 0.7264], ["Hg", "2a", 0, 0, 0], ["Zn", "2d", 0, 0.5, 0.5], ["Cl", "4i", 0.2445, 0, 0.1629], ["Cl", "8j", 0.0431, 0.2624, 0.3203]], "relaxed_in": "r²SCAN+rVV10", "starting_structure": "a calculated one from the Alexandria database"}, "ground_state": {"method": "r²SCAN+rVV10", "program": "dft", "energy_above_hull_meV_per_atom": 39, "magnetic_order": "none"}, "notes_on_the_results": {"notes": ["The remaining notes are on the crystal's structure and ground state.", "The crystal's relaxation began in space group P-1 with 10 atoms in the primitive cell, and ended within 0.03 Å of the higher symmetry of space group C2/m."]}, "run_times": {"this_property": ["r²SCAN+rVV10 single point with electric field gradients (10 atoms, 180 k-points): 23 s on 4 vCPUs (Intel Xeon)."]}}